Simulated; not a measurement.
{"film": "amorphous ZrO₂", "guest": "Ni", "charge": "+2", "method": "Plane-wave PAW DFT in our DFT code, at Γ, in fixed periodic cells with one added atom of the guest. Many starts were proposed by a learned potential, and r²SCAN found every structure here, with a cutoff of 330 eV, coarse grids and a held total spin. Energies are single points at those structures, with a free spin and the program's search for lower electronic states, in r²SCAN, r²SCAN+rVV10 and PBEsol at 570 eV, and in HSE06 and DD-PBE0 at 510 eV. (The cutoffs are smooth, and the program's warnings quote their upper ends, 10% higher.) Another method may prefer another site, spin or path than r²SCAN's. DD-PBE0 is PBE0 with 1/ε∞ of exact exchange, here 0.22. A full shell with a wide gap was tested for a magnetic state only in r²SCAN. There is no spin–orbit coupling, and no thermal or zero-point term. A cell's highest filled and lowest empty Kohn–Sham levels are given where they lie at the guest, shifted for its images, which can put them outside the gap.", "cells": "The film is modelled by 6 periodic cells, with no surface, which were chosen from 12 for a low energy and a wide gap. First the learned potential PET-MAD-S 1.6 quenched them from the melt at a median rate of about 70 K/ps, with springs to keep hot anions from pairing. r²SCAN, in an earlier build of our DFT code, then aged each by keeping whichever of over 100 local disturbances lowered it, and r²SCAN+rVV10 relaxed it to zero stress. This record uses 3 of them.", "check_against_measurements": "This film and charge haven't been checked. In the method's main check, which it missed, singly charged ions' barriers in SiO₂ and As₂Se₃ were about a quarter too low. Six looser comparisons were from 56% too low to 31% too high, and four disputed or doubtful measurements were missed by factors of 2 to 9.", "known_errors": "Cells' barriers scatter by a median 21% of their mean. A missed chain leaves a barrier too high, and a missed site too low. Searched twice as hard from another seed, 11 barriers under 2.8 eV moved by a mean of 7% (37% at worst). Higher ones are usually too high: 11 moved by a mean of 12% (39% at worst), mostly downwards. The RPA, at r²SCAN's structures, differed from 113 full shells' barriers by a mean of 4%, and VASP's r²SCAN from 14 barriers by 1%. In cells four times as large, 9 barriers at charge +1 moved by a mean of 1.4%, and 3 other saddles weren't found again. Real films have rarer and deeper traps, and other defects, than a few small cells do.", "film_alone": {"atoms_in_a_cell": {"O": 72, "Zr": 36}, "density_g_per_cm3": 5.51, "r²SCAN_permittivity_at_Γ_as_a_median_of_three_cells": {"static": 21.48, "optical": 4.61}, "gap_at_Γ_eV": {"r²SCAN": 4.1, "r²SCAN+rVV10": 4.09, "PBEsol": 3.59, "HSE06": 5.17, "DD-PBE0": 5.66}}, "definitions": "A cell's barrier is the highest top on the lowest chain of hops found that takes the guest from its lowest site to a site at least 10 Å away, and counts from the lowest site. The search, in r²SCAN, pulled the guest from the low sites in many directions, ran elastic bands between some of them, converged the saddles that mattered, and relaxed to both sides of each. The other methods were run only at the first site and r²SCAN's one or two highest tops, so they can miss their own highest. It's that atom's own barrier, with no field and no other defect. The charge is the whole cell's, and the barrier has no correction for its images. The film's strain energy is that of its atoms as they stand, with the guest taken away, over the untouched film. Its lasting change compares the last site with the first, each emptied and relaxed. Two of the film's atoms count as bonded up to 0.33 Å over their covalent radii's sum, unless both are Si, Ge, B or P and they share two or more N, O or C neighbours. A bond is listed as broken or made only if their distance also changes by over 0.5 Å, and a metal's contacts with metals, Si or Ge aren't listed.", "this_charge's_mean_energy_over_the_stablest_at_mid-gap_eV": {"r²SCAN": 0.0, "HSE06": 0.0}, "mean_barrier_eV": {"r²SCAN": 3.1, "r²SCAN+rVV10": 3.12, "PBEsol": 2.62, "HSE06": 3.11, "DD-PBE0": 3.09}, "methods_spread_percent_of_r²SCAN's": 16, "methods_agree_on_the_cells'_order": false, "rates": {"about": "log₁₀ of the rate a second of such a move, from each method's mean barrier, with an assumed prefactor of 10¹³ a second, no field, and the film and the charge unchanged. An error of 0.2 eV is 1.5 powers of ten at 400 °C.", "100 °C": {"r²SCAN": -28.9, "r²SCAN+rVV10": -29.1, "PBEsol": -22.4, "HSE06": -29.0, "DD-PBE0": -28.7, "r²SCAN's_slowest_and_fastest_cells": [-30.2, -26.7]}, "400 °C": {"r²SCAN": -10.2, "r²SCAN+rVV10": -10.4, "PBEsol": -6.6, "HSE06": -10.3, "DD-PBE0": -10.1, "r²SCAN's_slowest_and_fastest_cells": [-11.0, -9.0]}}, "by_cell": {"cell 1": {"search": "4 paths that a learned potential proposed, 255 pulls and 20 bands met 98 sites and 25 converged saddles, in 8,779 force calls, of which the last 4,961 gained little or nothing.", "barrier_eV": {"r²SCAN": 2.94, "r²SCAN+rVV10": 2.96, "PBEsol": 2.59, "HSE06": 2.85, "DD-PBE0": 2.85}, "r²SCAN": {"lowest_site": {"film's_bonds_changed": "none", "neighbours_Å": "O 1.93, O 1.98, O 2.06, O 2.11, O 2.23", "guest's_Bader_charge_e": 1.26, "cell's_moment_μB": 2.0, "guest's_Hirshfeld_moment_μB": 1.65, "highest_filled_level": {"over_the_film's_valence_edge_eV": 0.05, "share_on_the_guest": 0.59}, "lowest_empty_level": {"over_the_film's_valence_edge_eV": 2.62, "share_on_the_guest": 0.74}, "film's_strain_energy_eV": 1.85, "atoms_within_3.6_Å_of_the_guest_xyz": "O -0.55 1.72 -0.68; O -1.27 -1.51 0.04; O 1.42 -1.19 0.90; O -0.01 -0.27 -2.10; O -1.24 0.66 1.73; O 2.26 1.20 1.38; Zr -2.03 0.54 -2.22; Zr 0.25 -3.10 0.35; Zr 3.13 -0.24 0.07; O 2.50 1.50 -1.20; Zr -2.20 -1.23 1.98; Zr -1.78 2.59 0.78; O 0.94 -2.79 -1.61; O -3.05 1.30 -0.50; Zr 1.04 3.11 -1.10; O 2.89 -0.95 -1.81; Zr 1.89 0.53 -3.00"}, "highest_top": {"distance_from_the_lowest_site_Å": 4.9, "film's_bonds_changed_since_then": {"broken": {"Zr–O": 5}, "made": {"Zr–O": 4}}, "neighbours_Å": "O 1.86, O 1.91, O 1.92, O 2.19, Zr 2.67", "guest's_Bader_charge_e": 1.27, "cell's_moment_μB": 2.0, "guest's_Hirshfeld_moment_μB": 1.63, "highest_filled_level": {"over_the_film's_valence_edge_eV": 0.08, "share_on_the_guest": 0.31}, "lowest_empty_level": {"over_the_film's_valence_edge_eV": 2.36, "share_on_the_guest": 0.79}, "film's_strain_energy_eV": 4.33, "atoms_within_3.6_Å_of_the_guest_xyz": "O -1.00 1.07 1.14; O 0.77 -1.01 1.42; O -1.14 -0.67 -1.39; O 1.50 -0.78 -1.39; O 2.38 0.84 0.33; Zr 1.77 1.31 -1.50; O -0.02 1.63 -2.14; O -2.14 -1.50 0.96; O 0.51 2.88 -0.01; Zr 2.48 -1.51 0.47; Zr -2.25 0.03 2.30; Zr 0.16 -1.62 -2.87; Zr -2.03 0.86 -2.59; Zr -2.62 -2.12 -1.00; Zr -0.67 2.97 1.83"}, "hops": [{"top_eV": 1.74, "top_is": "a site with next to no barrier beside it", "neighbours_at_the_top_Å": "O 1.89, O 1.97, O 2.05, O 2.10, O 2.29", "next_site_eV": 1.5, "neighbours_there_Å": "O 1.96, O 1.96, O 2.05, O 2.07, O 2.31, O 2.45", "guest_moves_Å": 3.0, "film's_largest_move_Å": 0.7, "lesser_sites_passed": 1}, {"top_eV": 2.38, "neighbours_at_the_top_Å": "O 1.96, O 1.97, O 1.97, O 2.02, O 2.38", "next_site_eV": 1.95, "neighbours_there_Å": "O 1.94, O 1.96, O 1.97, O 1.98, O 2.08", "guest_moves_Å": 1.8, "film's_largest_move_Å": 1.1, "lesser_sites_passed": 3}, {"top_eV": 2.94, "neighbours_at_the_top_Å": "O 1.86, O 1.91, O 1.92, O 2.19, Zr 2.67", "next_site_eV": 2.0, "neighbours_there_Å": "O 1.85, O 1.96, O 1.96, O 2.02, O 2.08", "guest_moves_Å": 2.1, "film's_largest_move_Å": 1.3, "lesser_sites_passed": 3}, {"top_eV": 2.75, "top_is": "the highest point of a pull or a band, as no saddle converged", "neighbours_at_the_top_Å": "O 1.85, O 1.85, O 1.92, O 1.96, O 2.45", "next_site_eV": 1.07, "neighbours_there_Å": "O 1.94, O 1.94, O 2.00, O 2.01, O 2.07", "guest_moves_Å": 2.2, "film's_largest_move_Å": 2.1, "lesser_sites_passed": 2}, {"top_eV": 1.58, "neighbours_at_the_top_Å": "O 1.87, O 1.90, O 1.95, O 2.04", "next_site_eV": 0.91, "neighbours_there_Å": "O 1.92, O 1.99, O 2.03, O 2.04, O 2.05", "guest_moves_Å": 1.7, "film's_largest_move_Å": 0.3}, {"top_eV": 2.17, "neighbours_at_the_top_Å": "O 1.95, O 2.08, O 2.12, O 2.19, O 2.43", "next_site_eV": 2.16, "neighbours_there_Å": "O 1.96, O 2.05, O 2.14, O 2.24, O 2.25, Zr 2.71", "guest_moves_Å": 2.0, "film's_largest_move_Å": 0.3}], "film's_bonds_changed_at_the_end": "none", "lasting_change_in_the_film_eV": 0.0}}, "cell 2": {"search": "14 paths that a learned potential proposed, 274 pulls and 19 bands met 97 sites and 40 converged saddles, in 10,378 force calls, of which the last 4,854 gained little or nothing.", "barrier_eV": {"r²SCAN": 3.16, "r²SCAN+rVV10": 3.19, "PBEsol": 2.78, "HSE06": 3.19, "DD-PBE0": 3.16}, "r²SCAN": {"lowest_site": {"film's_bonds_changed": {"broken": {"Zr–O": 1}}, "neighbours_Å": "O 2.02, O 2.07, O 2.07, O 2.08, O 2.09, O 2.34", "guest's_Bader_charge_e": 1.29, "cell's_moment_μB": 2.0, "guest's_Hirshfeld_moment_μB": 1.65, "highest_filled_level": {"over_the_film's_valence_edge_eV": 0.26, "share_on_the_guest": 0.68}, "lowest_empty_level": {"over_the_film's_valence_edge_eV": 3.24, "share_on_the_guest": 0.73}, "film's_strain_energy_eV": 2.0, "atoms_within_3.6_Å_of_the_guest_xyz": "O -1.32 1.52 0.08; O 0.77 -0.18 1.91; O 1.85 0.90 -0.28; O 0.89 -1.68 -0.83; O -1.60 -0.93 0.98; O -0.15 0.53 -2.28; Zr -0.34 -1.53 -2.68; Zr -2.53 1.02 1.60; Zr 2.95 -0.95 -0.69; Zr 2.22 1.32 1.86; O 0.10 2.92 -1.36; Zr 1.70 1.71 -2.19; Zr -0.46 -1.36 2.97; O 0.20 -3.00 1.76; Zr -1.64 2.11 -2.32"}, "highest_top": {"distance_from_the_lowest_site_Å": 7.8, "film's_bonds_changed_since_then": {"broken": {"Zr–O": 3}, "made": {"Zr–O": 2}}, "neighbours_Å": "O 1.90, O 1.96, O 1.97, O 2.00", "guest's_Bader_charge_e": 1.2, "cell's_moment_μB": 2.0, "guest's_Hirshfeld_moment_μB": 1.62, "highest_filled_level": {"over_the_film's_valence_edge_eV": 0.04, "share_on_the_guest": 0.34}, "lowest_empty_level": {"over_the_film's_valence_edge_eV": 2.1, "share_on_the_guest": 0.8}, "film's_strain_energy_eV": 3.91, "atoms_within_3.6_Å_of_the_guest_xyz": "O 1.35 0.14 -1.33; O -1.44 -0.54 1.22; O -0.16 1.96 -0.14; O 1.24 -0.63 1.44; Zr -0.22 0.09 2.73; O -2.64 0.94 -0.56; Zr 1.71 2.22 -1.33; O -0.91 -1.56 -2.53; O -0.97 1.91 2.32; Zr 3.12 -0.75 -0.15; Zr -1.43 -2.70 1.14; O 2.97 1.38 0.21; O 0.16 -3.31 0.02; Zr 1.13 -1.25 -2.88; Zr -2.90 1.28 1.43; Zr -2.61 -0.25 -2.29; O 2.34 -2.21 -1.37"}, "hops": [{"top_eV": 3.14, "neighbours_at_the_top_Å": "O 1.89, O 1.94, O 2.04, O 2.11, O 2.50, Zr 2.62", "next_site_eV": 1.75, "neighbours_there_Å": "O 1.94, O 2.00, O 2.04, O 2.05, O 2.07, O 2.13", "guest_moves_Å": 3.7, "film's_largest_move_Å": 0.4, "lesser_sites_passed": 1}, {"top_eV": 2.92, "neighbours_at_the_top_Å": "O 1.89, O 2.04, O 2.05, O 2.08, O 2.21, O 2.31", "next_site_eV": 2.47, "neighbours_there_Å": "O 1.89, O 1.91, O 1.99, O 2.07, O 2.13, Zr 2.65", "guest_moves_Å": 1.4, "film's_largest_move_Å": 0.8}, {"top_eV": 2.69, "neighbours_at_the_top_Å": "O 1.88, O 1.89, O 1.92, O 2.01", "next_site_eV": 2.42, "neighbours_there_Å": "O 1.93, O 1.94, O 1.94, O 2.08, O 2.10", "guest_moves_Å": 1.1, "film's_largest_move_Å": 0.9, "lesser_sites_passed": 1}, {"top_eV": 2.93, "neighbours_at_the_top_Å": "O 1.92, O 1.98, O 2.06, O 2.27, O 2.27, O 2.38, Zr 2.62", "next_site_eV": 1.65, "neighbours_there_Å": "O 1.95, O 1.99, O 2.03, O 2.05, O 2.13", "guest_moves_Å": 1.7, "film's_largest_move_Å": 0.3}, {"top_eV": 3.16, "neighbours_at_the_top_Å": "O 1.90, O 1.96, O 1.97, O 2.00", "next_site_eV": 1.01, "neighbours_there_Å": "O 1.94, O 1.97, O 2.06, O 2.06, O 2.27", "guest_moves_Å": 2.6, "film's_largest_move_Å": 3.3, "lesser_sites_passed": 2}, {"top_eV": 1.58, "top_is": "a site with next to no barrier beside it", "neighbours_at_the_top_Å": "O 1.93, O 2.01, O 2.04, O 2.05, O 2.33", "next_site_eV": 1.58, "neighbours_there_Å": "O 1.93, O 2.01, O 2.04, O 2.05, O 2.33", "guest_moves_Å": 1.4, "film's_largest_move_Å": 0.3}], "film's_bonds_changed_at_the_end": {"broken": {"Zr–O": 5}, "made": {"Zr–O": 4}}, "lasting_change_in_the_film_eV": 1.32}}, "cell 3": {"search": "18 paths that a learned potential proposed, 541 pulls and 23 bands met 188 sites and 56 converged saddles, in 17,653 force calls, of which the last 5,233 gained little or nothing. It had gone on from a lower site that was found after it first ended.", "barrier_eV": {"r²SCAN": 3.2, "r²SCAN+rVV10": 3.2, "PBEsol": 2.49, "HSE06": 3.29, "DD-PBE0": 3.26}, "r²SCAN": {"lowest_site": {"film's_bonds_changed": {"broken": {"Zr–O": 11}, "made": {"Zr–O": 11}}, "neighbours_Å": "O 1.94, O 1.98, O 2.12, O 2.19, O 2.25, O 2.44", "guest's_Bader_charge_e": 1.28, "cell's_moment_μB": 2.0, "guest's_Hirshfeld_moment_μB": 1.66, "highest_filled_level": {"over_the_film's_valence_edge_eV": 0.29, "share_on_the_guest": 0.35}, "lowest_empty_level": {"over_the_film's_valence_edge_eV": 2.96, "share_on_the_guest": 0.8}, "film's_strain_energy_eV": 2.25, "atoms_within_3.6_Å_of_the_guest_xyz": "O 0.93 0.05 1.70; O 1.48 -1.09 -0.74; O -0.43 -0.01 -2.07; O -0.94 -1.74 0.93; O -1.62 0.93 1.26; O 0.33 2.32 -0.67; Zr -1.46 1.81 -1.75; Zr 0.49 -1.94 -2.33; Zr 0.60 -1.89 2.55; Zr -0.22 1.34 2.96; Zr -2.64 -0.72 2.00; O -3.18 0.63 -1.32"}, "highest_top": {"distance_from_the_lowest_site_Å": 7.8, "film's_bonds_changed_since_then": {"broken": {"Zr–O": 3}, "made": {"Zr–O": 4}}, "neighbours_Å": "O 1.80, O 1.90, O 1.92, O 1.95", "guest's_Bader_charge_e": 1.08, "cell's_moment_μB": 2.0, "guest's_Hirshfeld_moment_μB": 1.48, "highest_filled_level": {"over_the_film's_valence_edge_eV": 0.46, "share_on_the_guest": 0.35}, "lowest_empty_level": {"over_the_film's_valence_edge_eV": 1.75, "share_on_the_guest": 0.72}, "film's_strain_energy_eV": 3.25, "atoms_within_3.6_Å_of_the_guest_xyz": "O 0.53 1.59 0.67; O -0.05 -1.84 0.50; O -1.92 0.12 0.03; O 1.52 0.21 -1.21; Zr 1.30 -1.95 -1.07; O -0.52 -1.58 -2.11; Zr 0.59 2.32 -1.42; Zr -1.57 1.97 1.22; Zr -2.03 -1.86 -0.64; O -1.20 0.52 2.77; Zr -0.60 -1.59 2.60; O 1.30 -0.27 2.80; O 2.69 -1.51 0.43; O -1.14 1.87 -2.49; Zr 3.32 0.78 0.12; O -1.04 3.29 -0.37; O -2.39 -2.18 1.41"}, "hops": [{"top_eV": 1.55, "neighbours_at_the_top_Å": "O 1.84, O 1.95, O 2.10, O 2.24, O 2.49", "next_site_eV": 0.97, "neighbours_there_Å": "O 1.92, O 2.02, O 2.06, O 2.10, O 2.25", "guest_moves_Å": 3.3, "film's_largest_move_Å": 0.4, "lesser_sites_passed": 1}, {"top_eV": 1.75, "neighbours_at_the_top_Å": "O 1.91, O 1.92, O 1.97, O 2.45", "next_site_eV": 1.34, "neighbours_there_Å": "O 1.96, O 1.98, O 2.14, O 2.21, O 2.22, O 2.26", "guest_moves_Å": 2.2, "film's_largest_move_Å": 0.4, "lesser_sites_passed": 1}, {"top_eV": 3.2, "neighbours_at_the_top_Å": "O 1.80, O 1.90, O 1.92, O 1.95", "next_site_eV": 2.73, "neighbours_there_Å": "O 1.89, O 1.96, O 1.99, O 2.02, O 2.08", "guest_moves_Å": 4.1, "film's_largest_move_Å": 1.4, "lesser_sites_passed": 3}, {"top_eV": 2.9, "neighbours_at_the_top_Å": "O 1.86, O 1.93, O 2.04, O 2.04, O 2.17, Zr 2.81", "next_site_eV": 2.23, "neighbours_there_Å": "O 1.84, O 2.00, O 2.02, O 2.10, O 2.10, O 2.16, Zr 2.63, Zr 2.65", "guest_moves_Å": 0.8, "film's_largest_move_Å": 1.2}, {"top_eV": 3.04, "top_is": "the highest point of a pull or a band, as no saddle converged", "neighbours_at_the_top_Å": "O 1.99, O 1.99, O 2.07, O 2.08, O 2.11, O 2.14, Zr 2.63, Zr 2.64", "next_site_eV": 2.5, "neighbours_there_Å": "O 2.01, O 2.03, O 2.06, O 2.10, O 2.15, O 2.18", "guest_moves_Å": 0.9, "film's_largest_move_Å": 1.3}], "film's_bonds_changed_at_the_end": {"broken": {"Zr–O": 6}, "made": {"Zr–O": 4}}, "lasting_change_in_the_film_eV": 0.18}}}, "doubts": ["Some of these results are doubtful; see the notes after them."], "notes_on_the_results": {"doubts": ["In cell 2 the guest leaves the film damaged, so a lower way probably exists, which may be a collective one.", "At the highest top in cell 3, the state in PBEsol has a moment of about 0 μB, but the structure was found with 2."]}, "run_times": ["further relaxations at one charge, in r²SCAN at the searches' cutoff, in our DFT code, 3 runs (109 atoms): 136 to 198 s each on one H100.", "a stretch of the search for hops, in r²SCAN at the searches' cutoff, in our DFT code, 8 runs (109 atoms): 826 to 1,663 s each on one H100.", "searches for saddles and their ends with a learned potential, and not DFT, 8 runs (109 atoms): 229 to 516 s each on one shared H100.", "saddles from proposed paths, in r²SCAN at the searches' cutoff, in our DFT code, 4 runs (109 atoms): 222 to 524 s each on one H100.", "bands that could complete a lower chain, in r²SCAN at the searches' cutoff, in our DFT code, 4 runs (109 atoms): 61 to 118 s each on one H100.", "single points in r²SCAN, with the search for lower states, in our DFT code, 12 runs (108 to 109 atoms): 73 to 1,242 s each on 8 vCPUs (AMD EPYC, AMD EPYC 9755).", "single points in r²SCAN, then r²SCAN+rVV10, then PBEsol, with the search for lower states, in our DFT code, 9 runs (109 atoms): 213 to 829 s each on 8 vCPUs (AMD EPYC, AMD EPYC 9755).", "single points in HSE06, then DD-PBE0, with the search for lower states, in our DFT code, 9 runs (109 atoms): 31 to 49 s each on one H100.", "relaxations of the film with the guest taken out, in r²SCAN at the searches' cutoff, in our DFT code, 4 runs (108 atoms): 151 to 225 s each on 4 vCPUs (AMD EPYC, AMD EPYC 9755)."]}